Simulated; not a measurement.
{"formula": "YN", "space_group": "Fm-3m", "property": "point defect", "of": {"defect": "Pm on Y's site"}, "method": {"name": "r²SCAN supercell at one k-point, searched from several starting structures in PBEsol, corrected for its size, and set against HSE06's band edges, with the 4f electrons of Pm held in the core, as many as Pm³⁺ has", "program": "VASP 6.6.1, with our DFT code for the band edges and the permittivity, and pydefect 0.10.1 for the correction", "known_error": "This sort of defect wasn't checked systematically, but donors' levels deeper than 0.1 eV were 0.4 eV from measured ones on average, and anion vacancies' 0.6 eV; any level at which the 4f shell of Pm gains or loses an electron is missing, and so is any charge that needs one; formation energies were 0.5 eV off for Schottky and Frenkel pairs, nearly all in halides, and a like calculation of neutral oxygen vacancies was 0.8 eV off."}, "notes": ["The 4f electrons of Pm are held in the core, so any band edge, level or trapping that they would bring is left out.", "N₂ is taken as no richer than at 1000 K and 1 bar, and all else is at 0 K.", "An electron that might trap itself beside it wasn't sought. Only the nearest neighbours are listed, so longer bonds may be left out."], "values": {"host_band_gap_eV": 1.1, "stable_charges": [0], "transition_levels": [], "formation_energy_with_fermi_level_at_valence_band_top_eV": {"0": 0.16}, "formation_energy_with_fermi_level_in_mid_gap_eV": 0.16, "growth_for_these_energies": {"favours_the_defect": "most", "chemical_potentials_from_elements_at_0_K_eV": {"Pm": 0.0, "Y": -0.58}, "in_equilibrium_with": ["solid PmN from the Materials Project"]}}, "structure": {"cell": {"a": 4.896}, "sites": [["Y", "4a", 0, 0, 0], ["N", "4b", 0.5, 0.5, 0.5]], "relaxed_in": "r²SCAN", "starting_structure": "a measured one from the Crystallography Open Database"}, "ground_state": {"method": "r²SCAN", "program": "our DFT code", "energy_above_hull_meV_per_atom": 0, "magnetic_order": "none"}, "notes_on_the_results": {"notes": ["Charges from +2 to −2 were calculated, in a supercell of 54 atoms whose images lie 10.4 Å apart. There, at one mean-value k-point, away from Γ, VASP relaxed 14 defect structures with PBEsol, and then, with r²SCAN, the best at each charge that the defect held. A relaxation stops, often at its first step in the second functional, once it is predicted to gain under 4 meV more in the first or 8 meV in the second, and that gain is counted. One that runs out of steps may have up to 50 meV left. The size correction (after Kumagai and Oba) uses a static permittivity of 79.", "Aligned by the mean electrostatic potential, HSE06's valence-band top lies 0.49 eV below r²SCAN's, and its conduction-band bottom 0.02 eV above r²SCAN's, whose gap is 0.59 eV with the supercell's settings. Unless it is said below, a deep level stays put while those edges move, so its depth changes by that edge's shift.", "The defect is neutral at every Fermi level, with no level in the gap.", "At a charge of 0, it has 6 N at 2.49 Å, where Y had 6 N at 2.45 Å.", "The remaining notes are on the crystal's structure and ground state.", "At its size, the gap in r²SCAN is typically 20 to 40% too narrow, by our tests, and can be under half the real one."]}, "run_times": {"this_property": ["Our DFT code, r²SCAN single point (2 atoms, 7×7×7 k-mesh): 4 s on 4 vCPUs (AMD EPYC).", "Our DFT code, HSE06 single point (2 atoms, 8×8×8 k-mesh): 4 s on 16 vCPUs (AMD EPYC).", "Our DFT code, r²SCAN single point with band energies (2 atoms, 9×9×9 k-mesh, bands at 4 k-points): 7 s on 4 vCPUs (Intel Xeon).", "Our DFT code, r²SCAN DFPT Γ-point phonons, permittivity and Born charges with their ground state (2 atoms, 9×9×9 k-mesh, 15×15×15 k-mesh for the density and further k-points of its own for the field's response): 22 s on 4 vCPUs (Intel Xeon).", "pydefect, finite-size charge corrections, 15 runs: 2 to 3 s each on 4 vCPUs, summing to 32 s.", "Its runs, timed or not, include those on the perfect crystal, and any on an element, but not those behind its hull of competing phases."]}}